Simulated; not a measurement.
{"material": "amorphous Hf₅₈La₂₁Ti₂₁ oxide", "nominal_atomic_percent": {"Hf": 20.03, "La": 7.25, "O": 65.46, "Ti": 7.25}, "how_its_cells_were_made": "The learned potential PET-MAD-S 1.6 cooled 6 melts of about 100 atoms (starting temperature 4100 to 4400 K) at 91 to 97 K/ps, with its pressure corrected to DFT's, to 45% of their starting temperature, and then to 300 K in a few ps. VASP, in r²SCAN+rVV10 without spin, then relaxed each glass's atoms and volume at 0 K. Springs kept the hot anions from pairing. So fast a quench leaves more disorder than a real glass has, and the composition may really crystallise or unmix.", "cell": "Number 6 of 6. One cell's values scatter about the glass's.", "atoms_in_the_cell": {"Hf": 20, "La": 8, "O": 66, "Ti": 7}, "structure": {"method": "A learned potential's quench, last relaxed in r²SCAN+rVV10 by our DFT code.", "cubic_cell_side_angstrom": 11.05, "positions_angstrom": {"Hf": [[8.39, 8.48, 7.81], [3.04, 3.82, 4.31], [3.8, 8.8, 8.06], [6.16, 2.77, 10.25], [9.81, 6.9, 4.92], [10.35, 3.64, 5.49], [2.81, 9.96, 3.66], [2.66, 7.83, 10.97], [11.02, 9.77, 6.27], [0.2, 1.54, 9.83], [8.47, 1.13, 7.21], [5.87, 6.75, 5.47], [2.15, 4.15, 7.86], [5.48, 3.57, 2.32], [0.55, 1.32, 2.64], [4.1, 6.54, 2.61], [0.27, 6.86, 7.92], [9.29, 3.86, 1.0], [2.46, 7.01, 5.38], [5.99, 9.2, 2.22]], "La": [[9.99, 9.12, 1.25], [1.83, 4.11, 0.13], [6.03, 10.15, 5.47], [9.2, 4.33, 8.71], [5.9, 3.24, 6.43], [8.44, 1.18, 3.53], [3.55, 0.45, 0.61], [2.43, 1.03, 6.41]], "O": [[7.46, 10.43, 7.65], [3.46, 3.33, 6.39], [1.28, 10.53, 4.95], [1.05, 7.77, 9.61], [8.42, 5.58, 1.87], [7.82, 6.92, 4.41], [7.19, 10.22, 3.39], [10.58, 3.4, 10.54], [9.27, 8.63, 5.92], [4.4, 10.38, 2.47], [2.1, 6.05, 7.07], [0.59, 5.11, 8.89], [3.89, 10.97, 5.0], [9.65, 1.77, 8.71], [7.46, 3.36, 2.86], [5.97, 5.68, 2.53], [1.95, 9.21, 7.45], [10.42, 5.55, 6.38], [4.48, 10.84, 7.47], [0.97, 8.08, 1.17], [3.62, 4.51, 9.32], [4.86, 2.97, 4.13], [0.09, 5.14, 1.51], [1.79, 2.56, 9.13], [10.49, 9.02, 8.12], [7.91, 2.7, 11.02], [2.02, 2.25, 3.82], [0.08, 10.62, 10.55], [9.28, 6.74, 8.27], [10.49, 2.1, 4.28], [10.17, 10.82, 2.63], [5.11, 2.18, 1.01], [0.56, 7.77, 5.77], [4.39, 7.97, 1.14], [2.77, 9.7, 10.02], [9.98, 2.25, 1.84], [4.06, 8.09, 6.18], [4.04, 5.84, 4.67], [1.55, 5.55, 4.02], [2.54, 6.2, 1.18], [6.79, 1.73, 8.41], [1.45, 1.89, 0.76], [3.73, 7.22, 9.31], [6.3, 6.83, 10.0], [10.51, 7.47, 3.14], [7.04, 1.23, 5.62], [6.75, 7.99, 6.75], [4.84, 1.14, 9.78], [0.91, 3.18, 6.55], [8.32, 8.98, 9.85], [1.84, 10.81, 2.21], [6.66, 4.9, 5.14], [5.8, 4.57, 0.3], [7.25, 7.87, 1.14], [5.14, 5.8, 7.23], [3.6, 4.42, 2.41], [8.42, 5.3, 10.61], [6.23, 10.18, 0.42], [2.61, 7.92, 3.5], [5.36, 8.0, 3.8], [9.74, 0.2, 6.04], [8.75, 3.13, 6.54], [0.83, 0.25, 8.14], [5.54, 9.28, 9.11], [9.51, 4.92, 4.11], [6.4, 4.21, 8.79]], "Ti": [[0.87, 6.51, 2.36], [0.94, 9.71, 9.18], [6.71, 8.68, 10.5], [7.06, 5.97, 0.55], [5.79, 0.08, 8.68], [5.11, 5.62, 8.98], [7.76, 5.2, 3.57]]}}, "density": {"method": "The volume that VASP's r²SCAN+rVV10 gave after the learned potential's quench.", "known_error": "It was 4% from the measured density (root mean square) in 45 oxide glasses and dense films.", "g_per_cm3": 7.47}, "thermal_conductivity": {"method": "Calculated by the harmonic theory of Allen and Feldman, in r²SCAN+rVV10 without spin, by our plane-wave PAW DFT code. That relaxed the cell's atoms again at its volume, to 0.003 eV/Å, and found its force constants by perturbation theory, at 500 eV and Γ. They were interpolated to 4×4×4 wavevectors, with the long-ranged forces of the Born charges. A mode's diffusivity sums its couplings to the others by the heat flux, and we gave that sum's delta function a Gaussian's standard deviation of 1.1 meV, which is four spacings of the lower half of the modes. The modes have Bose–Einstein statistics, and the structure is frozen at every temperature. Anharmonicity, the long free paths of sound waves, any electrons' heat and a film's interfaces are left out.", "known_error": "It usually reads low, and it failed its check on films. For about 55 bulk oxide glasses at room temperature, it gave a median 0.8 of the measured value, and 0.65 to 1.1 for eight in ten. About a quarter of those were measured as diffusivities, which we multiplied by our own heat capacities. For 19 oxide and nitride films the median was 0.8 too, but that range was 0.5 to 1.6, and it predicted the changes between one laboratory's films no better than assuming none. In–Zn and In–Ga–Zn oxides read 0.45 to 0.75, and no oxide of Hf or Zr could be checked. Other temperatures are nearly unchecked, and the cold values can be much lower still, as Si₃N₄'s was at 100 K.", "at_300_k_w_per_m_k": 0.787, "along_x_y_and_z_at_300_k_w_per_m_k": [0.751, 0.796, 0.815], "by_temperature_w_per_m_k": {"100 K": 0.395, "150 K": 0.54, "200 K": 0.651, "250 K": 0.73, "300 K": 0.787, "400 K": 0.858, "500 K": 0.897, "600 K": 0.921}}, "dielectric_response": {"method": "Perturbation theory in r²SCAN+rVV10 by our DFT code, on a shifted 2×2×2 mesh, with the ions' part from the harmonic modes at Γ. One soft mode can dominate that part in a cell.", "known_error": "These weren't themselves checked against measurements. In 356 oxide cells both constants were a median 2% above those of a method in VASP, whose static constant erred by about 25% against measured oxides. That one was 1.6 to 1.8 times too high for five of nine films with much La or Zr, and only 0.4 to 0.6 of the four highest measured constants, those of Nb₂O₅, SrTa₂O₆, LaLuO₃ and a bismuth borate.", "electronic_dielectric_constant": 4.39, "static_dielectric_constant": 23.4, "mean_born_charges_e": {"Hf": 4.98, "La": 4.33, "O": -2.52, "Ti": 4.63}}, "run_times": ["r²SCAN+rVV10 relaxation, perturbation theory with a field and Allen–Feldman sums in our DFT code (101 atoms): 845 s on 16 vCPUs (AMD EPYC)."]}